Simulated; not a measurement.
{"formula": "Y(SeO3)2", "space_group": "P2_1/c", "property": "relaxed structure and formation energy", "method": {"name": "r²SCAN", "program": "dft", "known_error": "On oxides and halides in our tests, it missed measured formation enthalpies by 0.07 eV per atom and volumes by 1% on average. Its competing phases and elements may have used any of our builds. Put on one zero, their energies agreed within 0.13 meV per atom in nine of ten, but about one magnetic run in fifty ended in another state."}, "notes": ["A learned potential took the relaxation's first steps, and DFT finished it. No distortion of lower symmetry was looked for, except any that an order of spins or orbitals brings, so the crystal may be unstable against one.", "The hull is built from a list of measured and predicted phases of these elements, in the same method. Most of those were relaxed by a learned potential and then loosely by DFT, which in a few left the potential's cell as it was.", "In our tests the cohesive energies of 22 transition metals missed by 0.4 eV per atom on average, and a compound carries its elements' errors in proportion.", "A label such as Se1 counts that element's sites, in the structure's order.", "The formation energy is relative to hcp Y (ferromagnetic in r²SCAN, unlike the real metal; the moments lower that metal by about 40 meV per Y atom), trigonal Se and O₂ molecules.", "Our list of phases has no other structure of this formula, so none was compared.", "r²SCAN can choose the wrong magnetic order, or give one to a crystal that really has none."], "caution": "Some of these results are doubtful; see the notes after them.", "values": {"formation_energy_eV_per_atom": -1.631, "energy_above_hull_meV_per_atom": 86, "cohesive_energy_eV_per_atom": 4.54, "band_gap_eV": 0.59, "gap_is_direct": false, "least_direct_gap_eV": 0.65, "density_g_per_cm3": 4.35, "volume_Å3_per_atom": 14.55, "magnetic_order": "antiferromagnetic", "kind_of_order_is_decided_in_this_method": true, "net_moment_μB_per_formula_unit": 0.0, "dimensions_of_bonding": 3, "is_polar": false, "nearest_neighbours_Å": {"Se–O": 1.66, "Y–O": 2.3}, "neighbours": {"Y": "8 O at 2.30 to 2.45 Å", "Se1": "3 O (1 at 1.70, 1 at 1.71 and 1 at 1.72 Å) [SeO₃ trigonal pyramid]", "Se2": "3 O (1 at 1.66 and 2 at 1.67 Å) [SeO₃ trigonal pyramid]", "O1 and O4": "1 Se at 1.71 to 1.72 Å and 2 Y at 2.30 to 2.45 Å", "O2, O3, O5 and O6": "1 Se at 1.66 to 1.70 Å and 1 Y at 2.35 to 2.39 Å"}, "shortest_distances_of_other_pairs_Å": {"Y–Y": 3.96}, "lowest_mixture_of_other_formulas": [{"formula": "Y2(SeO3)3", "space_group": "P-1", "share_of_atoms": 0.518, "formation_energy_eV_per_atom": -2.039, "structure_is_by_analogy": true}, {"formula": "Y2(SeO4)3", "space_group": "Pbcn", "share_of_atoms": 0.315, "formation_energy_eV_per_atom": -1.723, "structure_is_from": "the Materials Project"}, {"formula": "SeO2", "space_group": "P4_2/mbc", "share_of_atoms": 0.167, "formation_energy_eV_per_atom": -0.705, "structure_is_from": "the Materials Project"}], "energy_above_that_mixture_meV_per_atom": 86}, "structure": {"cell": {"a": 6.953, "b": 10.788, "c": 8.789, "beta": 127.39}, "sites": [["Y", "4e", 0.2455, 0.0894, 0.4918], ["Se", "4e", 0.1807, 0.7101, 0.9183], ["Se", "4e", 0.2781, 0.0896, 0.0873], ["O", "4e", 0.0004, 0.0969, 0.5902], ["O", "4e", 0.0266, 0.7579, 0.1821], ["O", "4e", 0.1217, 0.0835, 0.1748], ["O", "4e", 0.3939, 0.6047, 0.9649], ["O", "4e", 0.4262, 0.2243, 0.1581], ["O", "4e", 0.4921, 0.519, 0.6904]], "relaxed_in": "r²SCAN", "before_relaxation": {"source": "a guess, made by putting other elements into another crystal's structure, and relaxing or resizing it with learned potentials", "space_group": "P2_1/c", "cell": {"a": 6.92, "b": 10.673, "c": 8.767, "beta": 126.91}, "sites": [["Y", "4e", 0.2417, 0.089, 0.4875], ["Se", "4e", 0.1875, 0.7144, 0.9278], ["Se", "4e", 0.2742, 0.0794, 0.074], ["O", "4e", 0.0049, 0.0998, 0.5954], ["O", "4e", 0.0527, 0.7435, 0.1996], ["O", "4e", 0.1233, 0.0804, 0.1711], ["O", "4e", 0.3969, 0.6063, 0.9703], ["O", "4e", 0.4146, 0.2186, 0.135], ["O", "4e", 0.4972, 0.5262, 0.6905]]}}, "notes_on_the_results": {"notes": ["Through its 8 O, Y shares edges with 2 Y and 1 Se, and corners with 6 Se. Through its 3 O, Se1 shares an edge with 1 Y, and corners with 3 Y. Through its 3 O, Se2 shares corners with 3 Y.", "The relaxed crystal is itself among the listed phases, one built by analogy with a form of CeSe₂O₆.", "The band gap is indirect, from a point near k = (0.33, 0, −0.17) to the zone-boundary point k = (0, 0, 0.5). The least direct gap lies at a point near k = (0.38, 0, −0.25). Here k is in the reciprocal axes of the conventional cell.", "Where a spin is spread over several atoms, as here, the gap in r²SCAN was typically about half of HSE06's in our tests."]}, "run_times": {"relaxation_and_ground_state": ["The learned potential PET-MAD, first guess at the structure, which DFT may not use (36 atoms): 14 s on 4 vCPUs (Intel Xeon).", "r²SCAN single point, 19 runs (spin-polarised): from 10 s (36 atoms, 24 k-points, light settings) to 62 s (36 atoms, 90 k-points) on 16 vCPUs (AMD EPYC), summing to 8.2 min.", "r²SCAN single point (36 atoms, 24 k-points, light settings): 19 s on 4 vCPUs (AMD EPYC).", "r²SCAN relaxation (36 atoms, 90 k-points, spin-polarised, 8 steps): 90 s on 16 vCPUs (AMD EPYC).", "r²SCAN single point with band energies, 2 runs (36 atoms, 90 k-points, spin-polarised): 78 s (bands at 17 k-points) and 2.6 min (bands at 102 k-points) on 16 vCPUs (AMD EPYC).", "Together these used 3.7 vCPU-hours."]}}